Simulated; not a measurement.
{"formula": "LaRu3Si2", "space_group": "P6/mmm", "property": "plasma frequency and Fermi velocity", "method": {"name": "r²SCAN", "program": "The DFT code and BoltzTraP2 26.3.1", "known_error": "In our tests on 28 metals, its plasma frequencies missed the measured ones by 13% in the median and were mostly too high, most of all in the magnets Fe and FeSn, at 1.7 and 2.6 times the measured."}, "notes": ["BoltzTraP2 interpolated the bands from 176 irreducible k-points. The sums over the Fermi surface are at 300 K, without spin–orbit coupling. The plasma frequency is Drude's, unscreened. All electrons are taken to have one mean free path λ, which isn't calculated. Correlations that make electrons heavier are left out."], "values": {"plasma_frequency_eV": 2.43, "rms_fermi_velocity_1e5_m_per_s": 3.81, "resistivity_times_mean_free_path_1e-16_ohm_m2": 34.2, "lowest_plasma_frequency_eV": 1.9, "highest_plasma_frequency_eV": 3.25, "resistivity_times_mean_free_path_along_best_axis_1e-16_ohm_m2": 20.4, "resistivity_times_mean_free_path_along_worst_axis_1e-16_ohm_m2": 51.6}, "structure": {"cell": {"a": 5.936, "c": 3.277}, "sites": [["La", "1a", 0, 0, 0], ["Ru", "3g", 0.5, 0, 0.5], ["Si", "2c", "1/3", "2/3", 0]], "relaxed_in": "r²SCAN", "starting_structure": "a calculated one from the Materials Project"}, "ground_state": {"method": "r²SCAN", "program": "dft", "energy_above_hull_meV_per_atom": 94, "magnetic_order": "none"}, "notes_on_the_results": {"notes": ["The plasma frequency is 1.90 eV in the ab plane and 3.25 along c, with a root mean square of 2.43.", "The resistivity times λ is 51.6 × 10⁻¹⁶ Ω m² in the ab plane and 20.4 along c, with a harmonic mean of 34.2."]}, "run_times": {"this_property": ["r²SCAN single point with band energies, 3 runs (6 atoms, 588 k-points): from 10 s (bands at 80 k-points) to 14 s (bands at 320 k-points) on 4 vCPUs (AMD EPYC), summing to 34 s.", "BoltzTraP2, band interpolation and Boltzmann transport, 2 runs (6 atoms, 5 bands): 5 s (80 irreducible k-points) and 5 s (176 irreducible k-points) on 4 vCPUs (AMD EPYC).", "Together these used 2.9 vCPU-minutes."]}}